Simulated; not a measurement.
{"formula": "Ca3Pd2As4", "space_group": "C2/m", "property": "optical response and colour of a metal", "method": {"name": "r²SCAN", "program": "dft", "known_error": "In our tests on 21 metals, its reflectance near 633 nm missed the measured one by 4 percentage points in the median, but by 19 to 28 in copper, TiN and AuAl₂, and in an earlier test by 38 in VN."}, "notes": ["The spectrum is that of independent particles, without local fields or spin–orbit coupling. The free electrons' damping isn't calculated, but taken as 0.1 eV. The transitions between bands are smeared by 0.1 eV, and their lifetimes, which would smooth peaks and dips, are left out.", "A reflectance is a flat surface's at normal incidence, and the colour is that of its mirror reflection in daylight. They and ε are means over polarisations. The film is free-standing and has that mean ε, and the sunlight is AM1.5G. The sphere is far smaller than the wavelength, and a value for a range is a mean over photon energy.", "The lowest plasmon is taken as the first energy at which ε₁ rises through zero with an ε₂ under 2, or under 5 if that zero is sharp. The strongest peak of energy loss can lie far higher. Over 8 eV ε₁ often grazes zero, so the plasmon can be many eV wide, and another zero could have counted. Its energy hasn't been tested against measurement."], "caution": "The crystal's structure or ground state is in some doubt; see the notes after the results.", "structure": {"cell": {"a": 10.799, "b": 4.395, "c": 8.171, "beta": 105.41}, "sites": [["Ca", "2a", 0, 0, 0], ["Ca", "4i", 0.3774, 0, 0.3046], ["Pd", "4i", 0.3074, 0, 0.6331], ["As", "4i", 0.078, 0, 0.4026], ["As", "4i", 0.2879, 0, 0.9372]], "relaxed_in": "r²SCAN", "starting_structure": "a calculated one from the Alexandria database"}, "values": {"unscreened_plasma_energy_of_free_electrons_eV": 2.53, "least_unscreened_plasma_energy_over_polarisations_eV": 1.32, "polarisation_of_plasmon_and_onset": "in the direction in which the crystal conducts best", "lowest_plasmon_eV": 14.72, "interband_onset_eV": null, "reflectance_percent": {"450 nm": 42, "550 nm": 41, "633 nm": 44, "650 nm": 43}, "permittivity_at_633_nm": {"ε1": 7.5, "ε2": 14}, "interband_ε2": {"0.5 eV": 13, "0.75 eV": 20, "1 eV": 22, "1.25 eV": 13, "1.5 eV": 11, "2 eV": 14, "3 eV": 11, "5 eV": 7.5}, "colour_CIELAB": {"L*": 71, "a*": 1, "b*": 0, "C*": 1}, "sunlight_absorbed_by_an_opaque_piece_percent": 56, "daylight_through_a_10_nm_film_percent": 31, "width_of_hyperbolic_range_eV": 0.08, "absorption_of_a_small_sphere_in_water_um2_per_um3": {"400 to 700 nm": 14, "700 to 1350 nm": 6.0}, "mean_interband_ε2_from_800_to_2500_nm": 17}, "ground_state": {"method": "r²SCAN", "program": "dft", "energy_above_hull_meV_per_atom": 75, "magnetic_order": "none"}, "notes_on_the_results": {"notes": ["The free electrons' plasma energy is 2.53 eV (3.1 along b, 2.8 at 6° from a and 1.3 nearly perpendicular to the ab plane). The plasmon is given for light polarised in the direction in which the crystal conducts best. That polarisation's ε₁ first rises through zero at 0.54 eV, but with an ε₂ of 35 that is too damped to count as a plasmon. The lowest zero that is sharp, or has little loss, is the plasmon at 14.72 eV.", "Up to 8 eV, the mean ε₂ of the transitions between bands has local peaks of 25 at 0.9 eV and 16 at 2.4 eV. For light polarised in the direction in which the crystal conducts best, the ε₂ of the transitions between bands is already over 1 at 0.3 eV, the lowest energy that is looked at, so no onset is given. A clear window, in which it stays under 1 just above the plasmon, is looked for only where the plasmon lies under 5 eV.", "At 633 nm, by axis, ε is 0.29 + 16i along b, 8.6 + 8.5i at 33° from a and 14 + 19i at 17° from c. Depending on the polarisation, the reflectance runs from 34 to 49%, a contrast of 16 points by the unrounded values.", "The absorption of a small sphere of it in water has no strong, clear peak between 0.5 and 5 eV, but rises to 47 μm² per μm³ by 5 eV. The sphere's plasmon needs ε₁ near −3.5 and a small ε₂.", "From 0.39 eV to 0.47 eV the crystal is hyperbolic: ε₁ is negative for one polarisation and positive for another, and in both larger in size than ε₂. The loss matters least at 0.41 eV, where ε is −23 + 18i at 4° from a and 10 + 7.9i nearly perpendicular to the ab plane. Its lower end is set by the positive ε₁, and just beyond it ε is 8.4 + 8.5i perpendicular to the ab plane. Its upper end is set by the negative ε₁, and just beyond it ε is −11 + 12i at 7° from a.", "The remaining notes are on the crystal's structure and ground state.", "Started from a learned potential's guess instead, DFT relaxes the crystal into another form, with space group C2/m and 21.61 Å³ per atom, which is 43 meV per atom lower.", "Another structure of this formula, one from Alexandria in space group C2/m too but with its atoms arranged differently, lies 43 meV per atom below the crystal."]}, "run_times": {"this_property": ["r²SCAN single point with independent-particle optics (9 atoms, 384 k-points, 143 bands, k·p interpolation between the k-points): 60 s on 16 vCPUs (Intel Xeon)."]}}